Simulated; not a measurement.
{"formula": "TiMo2Se4S2", "space_group": "P3m1", "property": "surface energy and work function", "of": {"face": "(0 0 0 1)", "terminations": ["Se, with Mo at 1.65 Å, Se at 3.30 Å and S at 6.44 Å beneath it as cut", "Se, with Mo at 1.65 Å, Se at 3.31 Å and S at 6.98 Å beneath it as cut"]}, "method": {"name": "r²SCAN+rVV10 on a slab", "program": "dft", "known_error": "In our r²SCAN tests, work functions were 0.2 eV too low on average and up to 0.7 (37 faces of 16 crystals), and five elements' mean surface energies within 21% of measurement; compounds' are untested."}, "notes": ["The surface stress is rough: in our test on one face of a metal, it went from 0.8 to 1.9 N/m with the mesh and the thickness.", "Layers, chains or molecules can stay where they began, with forces under the limit, so the outer atoms' moves are unsure.", "The cut breaks no bond between nearest neighbours.", "The slab's two sides differ, so its energy and stress are their means, and any pair of numbers is in the order of the terminations.", "The slab is bare and stoichiometric. A learned potential (PET-OMat) chose its cut, and r²SCAN+rVV10 relaxed it from the crystal's own positions, with its middle held. A reconstruction may have been missed, and no other thickness was tried."], "caution": "The crystal's structure or ground state is in some doubt; see the notes after the results.", "values": {"mean_surface_energy_J_per_m2": 0.2, "cleavage_energy_meV_per_A2": 25.0, "work_function_eV": [5.47, 5.46], "mean_tensile_surface_stress_averaged_over_directions_N_per_m": 0.1, "outer_atoms_move_out_from_slab_middle_A": [{"Se": -0.01}, {"Se": -0.01}]}, "structure": {"cell": {"a": 3.315, "c": 19.614}, "sites": [["Ti", "1a", 0, 0, 0], ["Mo", "1a", 0, 0, 0.348], ["Mo", "1b", "1/3", "2/3", 0.6791], ["Se", "1a", 0, 0, 0.595], ["Se", "1a", 0, 0, 0.7635], ["Se", "1b", "1/3", "2/3", 0.2637], ["Se", "1b", "1/3", "2/3", 0.4322], ["S", "1b", "1/3", "2/3", 0.0764], ["S", "1b", "1/3", "2/3", 0.9233]], "relaxed_in": "r²SCAN+rVV10", "starting_structure": "a calculated one from the Alexandria database", "slab": {"atoms": 9, "thickness_A": 19.6, "surface_cell": {"a": 3.31, "b": 3.31, "gamma": 120.0}}}, "ground_state": {"method": "r²SCAN+rVV10", "program": "dft", "energy_above_hull_meV_per_atom": 70, "magnetic_order": "none"}, "notes_on_the_results": {"notes": ["Another cut of this face gives 0.13 J/m², as the mean of its two sides.", "The remaining notes are on the crystal's structure and ground state.", "The ground state's bands, in r²SCAN+rVV10, touch or overlap only slightly, and that functional can close a real gap."]}, "run_times": {"this_property": ["The learned potential PET-OMat, first guess at the structure, which DFT may not use (9 atoms): 15 s on 4 vCPUs (AMD EPYC).", "The learned potential PET-OMat, screening and relaxations of candidate slabs (at most 112 atoms, 15 faces): 5.6 min on 16 vCPUs (AMD EPYC).", "r²SCAN+rVV10 relaxation in a fixed cell, 2 runs (9 atoms, 121 k-points, cell with vacuum, 4 steps): 7 to 9 s each on 16 vCPUs (AMD EPYC).", "r²SCAN+rVV10 single point, 2 runs (9 atoms, 289 k-points, cell with vacuum): 44 to 46 s each on 4 vCPUs (Intel Xeon).", "r²SCAN+rVV10 single point (9 atoms, 1,156 k-points): 16 s on 16 vCPUs (Intel Xeon).", "Together these used 1.7 vCPU-hours.", "These runs were for 2 cuts of its faces together."]}}